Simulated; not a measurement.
{"formula": "Mg6Au5In", "space_group": "Immm", "property": "optical response and colour of a metal", "method": {"name": "r²SCAN", "program": "dft", "known_error": "In our tests on 21 metals, its reflectance near 633 nm missed the measured one by 4 percentage points in the median, but by 19 to 28 in copper, TiN and AuAl₂, and in an earlier test by 38 in VN."}, "notes": ["The spectrum is that of independent particles, without local fields or spin–orbit coupling. The free electrons' damping isn't calculated, but taken as 0.1 eV. The transitions between bands are smeared by 0.1 eV, and their lifetimes, which would smooth peaks and dips, are left out.", "A reflectance is a flat surface's at normal incidence, and the colour is that of its mirror reflection in daylight. They and ε are means over polarisations. The film is free-standing and has that mean ε, and the sunlight is AM1.5G. The sphere is far smaller than the wavelength, and a value for a range is a mean over photon energy.", "r²SCAN puts the filled d bands of Au too high, so any transitions from them begin too low, in a true metal by some tenths of an eV.", "The lowest plasmon is taken as the first energy at which ε₁ rises through zero with an ε₂ under 2, or under 5 if that zero is sharp. The strongest peak of energy loss can lie far higher. Over 8 eV ε₁ often grazes zero, so the plasmon can be many eV wide, and another zero could have counted. Its energy hasn't been tested against measurement."], "structure": {"cell": {"a": 4.665, "b": 6.669, "c": 14.009}, "sites": [["Mg", "4g", 0, 0.2286, 0], ["Mg", "8l", 0, 0.2608, 0.3261], ["Au", "2b", 0, 0.5, 0.5], ["Au", "4i", 0, 0, 0.1692], ["Au", "4j", 0.5, 0, 0.3453], ["In", "2c", 0.5, 0.5, 0]], "relaxed_in": "r²SCAN", "starting_structure": "a calculated one from the Alexandria database"}, "values": {"unscreened_plasma_energy_of_free_electrons_eV": 7.68, "least_unscreened_plasma_energy_over_polarisations_eV": 7.25, "polarisation_of_plasmon_and_onset": "none, as they are those of the mean ε", "lowest_plasmon_eV": 8.3, "interband_onset_eV": null, "reflectance_percent": {"450 nm": 88, "550 nm": 89, "633 nm": 88, "650 nm": 88}, "permittivity_at_633_nm": {"ε1": -32, "ε2": 13}, "interband_ε2": {"0.5 eV": 91, "0.75 eV": 40, "1 eV": 37, "1.25 eV": 43, "1.5 eV": 34, "2 eV": 11, "3 eV": 2.5, "5 eV": 3.4}, "plasmonic_quality_−ε1/ε2_at_633_nm": 2.5, "colour_CIELAB": {"L*": 95, "a*": 0, "b*": 0, "C*": 0}, "sunlight_absorbed_by_an_opaque_piece_percent": 13, "daylight_through_a_10_nm_film_percent": 23, "width_of_hyperbolic_range_eV": 0.0, "absorption_of_a_small_sphere_in_water_um2_per_um3": {"400 to 700 nm": 6.5, "700 to 1350 nm": 1.7}, "mean_interband_ε2_from_800_to_2500_nm": 44}, "ground_state": {"method": "r²SCAN", "program": "dft", "energy_above_hull_meV_per_atom": 23, "magnetic_order": "none"}, "notes_on_the_results": {"notes": ["The free electrons' plasma energy is 7.68 eV (8.0 along a, 7.8 along b and 7.2 along c). With the transitions between bands, the lowest plasmon lies at 8.30 eV, where the mean ε₁ rises through zero and ε₂, with the free electrons' part, is 1.9.", "Up to 8 eV, the mean ε₂ of the transitions between bands has a local peak of 3.4 at 5.0 eV. It is already over 1 at 0.3 eV, the lowest energy that is looked at, so no onset is given. A clear window, in which it stays under 1 just above the plasmon, is looked for only where the plasmon lies under 5 eV.", "Between 0.5 and 5 eV, a small sphere of it in water absorbs with its most prominent peak at 4.31 eV, where its cross-section for each volume is 183 μm² per μm³ and ε is −3.0 + 2.2i. The sphere's plasmon needs ε₁ near −3.5 and a small ε₂."]}, "run_times": {"this_property": ["r²SCAN single point with independent-particle optics (12 atoms, 320 k-points, 160-point k-mesh for the optics, 151 bands, k·p interpolation between the k-points): 2.4 min on 4 vCPUs (AMD EPYC)."]}}